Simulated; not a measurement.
{"formula": "Tl2ZnGeTe4", "space_group": "I-42m", "property": "refractive index and optical absorption", "method": {"name": "r²SCAN with spin–orbit coupling, by independent particles, with the shift that would give HSE06's gap without the coupling, and without excitons, local fields or phonons", "program": "dft", "known_error": "In our tests it missed 15 measured gaps of compounds of Tl, Pb or Bi by 0.4 eV on average, mostly too low, and eight refractive indices were 4% too high."}, "notes": ["Each transition is smeared by 0.1 eV, which limits how well an onset is placed.", "The remaining notes are on the crystal's structure and ground state.", "The ground state's two gaps alone don't show whether spin–orbit coupling has inverted the bands."], "caution": "The crystal's structure or ground state is in some doubt; see the notes after the results.", "structure": {"cell": {"a": 8.446, "c": 6.826}, "sites": [["Tl", "4c", 0, 0.5, 0], ["Zn", "2a", 0, 0, 0], ["Ge", "2b", 0, 0, 0.5], ["Te", "8i", 0.1693, 0.1693, 0.2574]], "relaxed_in": "r²SCAN+rVV10", "starting_structure": "a calculated one, made by putting other elements into a structure from the Materials Project or the Crystallography Open Database and relaxing it with the learned potential PET-OMat"}, "values": {"refractive_index_at_long_wavelengths": 3.65, "electronic_permittivity": 13.3, "refractive_index_at_589_nm": 3.95, "refractive_index_at_589_nm_by_polarisation": {"across c": 3.67, "along c": 4.47}, "birefringence_at_long_wavelengths": 0.172, "birefringence_at_589_nm": 0.808, "abbe_number": null, "onset_of_direct_absorption_at_1_per_μm_eV": 0.98, "onset_above_band_gap_eV": 0.39, "onset_of_direct_absorption_at_10_per_μm_eV": 1.51, "direct_absorption_at_589_nm_per_μm": 27, "efficiency_of_an_ideal_solar_cell_0.5_μm_thick_by_direct_absorption_percent": 14.7}, "ground_state": {"method": "r²SCAN+rVV10", "program": "dft", "energy_above_hull_meV_per_atom": 0, "magnetic_order": "none"}, "notes_on_the_results": {"notes": ["Every transition is moved up by 0.18 eV, which without the coupling would make the least direct gap 0.71 eV, as in HSE06. The coupling narrows r²SCAN's least direct gap by 0.13 eV, to 0.41 eV, which the shift makes 0.59 eV. The band gap is taken as 0.59 eV too, since the change in r²SCAN's would leave the one in HSE06 at 0.61 eV, above that direct gap.", "Direct absorption that is under 1 per μm, but can still matter in a thick piece, begins at the least direct gap of 0.59 eV.", "Some polarisation reaches 1 per μm at 0.96 eV, and at 1.16 eV all of them do, a spread of 0.20 eV. By axis, it is first reached at 0.96 eV across c and 1.16 eV along c.", "Up to 8 eV, the mean ε₂, smoothed by 0.1 eV, has a peak of 17 at 4.0 eV.", "Light of 589 nm lies above the direct gap, so the index there is the real part of a complex one, which we haven't tested and which can change fast with the wavelength. The mean index doesn't rise from 656 nm to 486, where it is 4.20 and 3.88, so it has no Abbe number.", "Sunlight (AM1.5G) offers 62.9 mA/cm² above the band gap of 0.59 eV, of which a film 500 nm thick on a mirror, with no reflection at its front, absorbs 50.8. With only the radiative loss of a perfect absorber with that gap, a film's efficiency would be 14.7%.", "Without the coupling, by the same functional and shift, absorption would reach 1 per μm at 1.18 eV, which is 0.48 eV above its band gap of 0.70 eV; the spread between polarisations would be 0.35 eV; at 589 nm the absorption would be 21 per μm and the index 4.26; a film's efficiency would be 15.8%.", "The onsets share the error of HSE06's gap. In our tests on 27 semiconductors to which it gave under 1 eV, HSE06 missed the measured gap by 0.2 eV on average.", "The remaining notes are on the crystal's structure and ground state.", "In r²SCAN+rVV10, a gap as narrow as this crystal's is often half the real one, or less."]}, "run_times": {"this_property": ["r²SCAN single point, 2 runs (8 atoms): 4 s (45 k-points) and 6 s (192 k-points) on 4 vCPUs (AMD EPYC).", "r²SCAN single point with band energies, 3 runs (8 atoms, 96 k-points): from 5 s (bands at 15 k-points) to 10 s (bands at 60 k-points) on 4 vCPUs (AMD EPYC), summing to 21 s.", "HSE06 single point with band energies (8 atoms, 4×4×4 k-mesh, bands at 5 k-points): 22 s on 16 vCPUs (Intel Xeon).", "r²SCAN+SOC single point with band energies (8 atoms, 4×4×4 k-mesh, with a search for the band edges over many further k-points): 25 s on 16 vCPUs (Intel Xeon).", "r²SCAN+SOC ground state and band symmetries (8 atoms, 4×4×4 k-mesh): 60 s on 16 vCPUs (Intel Xeon).", "r²SCAN+SOC single point with independent-particle optics (8 atoms, 6×6×6 k-mesh, 18×18×18 k-mesh for the optics, 202 bands): 18 min on 16 vCPUs (Intel Xeon).", "r²SCAN single point with independent-particle optics (8 atoms, 6×6×6 k-mesh, 18×18×18 k-mesh for the optics, 101 bands): 67 s on 16 vCPUs (Intel Xeon).", "r²SCAN single point with independent-particle optics (8 atoms, 5×5×5 k-mesh, 101 bands, k·p interpolation between the k-points): 23 s on 4 vCPUs (AMD EPYC).", "Together these used 5.5 vCPU-hours."]}}